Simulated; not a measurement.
{"subject": "Diffusion of one Mo adatom on monolayer WSe₂ under 1.5% of biaxial tension", "series": ["Adatoms on monolayer WSe₂ under 1.5% of biaxial tension, in which the adatom changes", "Mo adatoms on monolayer WSe₂, under strain, in which the biaxial strain changes"], "substrate": "The cell has W₁₆Se₃₂ and one adatom, in 13.40 × 13.40 Å at 60°, and is 18.8 Å high. The sheet is free-standing, with no atom held, and its unstrained r²SCAN+rVV10 lattice constant is 3.299 Å. The clean slab was relaxed in each semilocal method, also from one random shake, which found nothing lower by over 0.02 eV.", "method": {"r²SCAN+rVV10": "Plane-wave PAW in the DFT code, with a cutoff of 450 eV (the middle of a smooth one), 2 × 2 k-points centred on Γ, Gaussian smearing of 0.01 eV extrapolated to zero, and a dipole correction. Spin is collinear, with a free moment. Each site and saddle is converged to 0.03 eV/Å on DFT's own forces, and each saddle's DFT curvature along its path is negative or nearly zero, unless a doubt says otherwise. Forces had an SCF tolerance of 1e-6 eV an atom, which is looser than the default. Each energy had the default, and the program's search for lower electronic states.", "rev-vdW-DF2": "Converged in the same way at its own lattice constant (+0.2%), with a cutoff of 420 eV. Its points began at r²SCAN+rVV10's, and it had no search of its own for other sites or paths.", "PBEsol": "Converged in the same way at its own lattice constant (-0.9%), with a cutoff of 420 eV. Its points began at r²SCAN+rVV10's, and it had no search of its own for other sites or paths.", "HSE06+D3(BJ)": "Single points on r²SCAN+rVV10's structures, at 420 eV, with the search for lower electronic states. D3 has its published weights, under which its coefficients can jump along a path, so the barriers are HSE06's without it. Only each route's highest saddle was repeated.", "search": "The learned potential PET-MAD-S v1.6.0 and then PET-OMat-S v1.0.0, corrected to this case's 19 r²SCAN+rVV10 points, proposed the structures. From 7 unlike places it found 2 sites and traced 2 paths between sites. Exchange with the surface's atoms isn't covered. Every energy here is DFT's, but which sites a saddle joins, and the stability of each point in other directions, rest on that corrected potential.", "left_out": "The energies have no zero-point or thermal part, and no spin–orbit coupling. The cell is neutral, and the surface has no defects but those named."}, "known_errors": ["Against 87 measured barriers on flat faces, mostly of metals, r²SCAN+rVV10's median error is 26% (0.08 eV), more often too high than too low, which misses our mark of 20%. Between cases that share an adatom or a substrate and differ by over 0.1 eV, it has the right order in 169 of 186 pairs, with a mean error of 47% of the mean difference. The measurements have errors too, and those of different laboratories sometimes differ severalfold. Only 9 of them aren't on metals (Ge(001), Si(001), TiO2(110), graphene), and there the median error is 31% (0.09 eV), or 26% in PBEsol.", "Against 26 measured adsorption energies of metal atoms, nearly all on metals, r²SCAN+rVV10's median error is 26% (0.53 eV; always guessing the measured median gives 15%), and it binds too strongly in 21. That misses our mark of 10%.", "A harder search from other starts, begun on another potential, was made for 10 random cases of this sort. It changed 1 of 8 barriers by over 0.03 eV (+0.03 eV), and 1 more had a value in only one of the searches. Rearranged structures are only met by chance, and it met one over 0.1 eV below the usual search's lowest in none of those cases. In one its lowest site was 0.4 eV (15%) higher.", "In 5 random cases on sheets, a wider cell changed barriers by a mean of 0.01 eV (2% of their mean size) and at most 0.02 eV, and adsorption energies by a mean of 0.03 eV (1% of their mean size) and at most 0.08 eV. In 1 case the larger cell gave no barrier."], "meanings": "An adsorption energy is from the clean slab and the free atom, and is negative where the atom binds. A barrier for hopping is the highest saddle on the lowest route that was found from the adatom's lowest site to a copy of it, less that site's energy. A structure counts as rearranged, and not as a site, if an atom of the slab has left its place, or if the adatom lies over 2 Å below where it would touch the slab from above (by covalent radii).", "energies_eV": {"barrier for hopping, in the easiest direction": {"r²SCAN+rVV10": 0.079, "HSE06": 0.035}, "adsorption energy": {"r²SCAN+rVV10": -0.749, "HSE06+D3(BJ)": -1.026}}, "agreement_between_methods": ["The barrier for hopping spans 0.188 eV among these 4 methods, or 161% of their mean size.", "The adsorption energy spans 0.277 eV among these 4 methods, or 30% of their mean size.", "They agree on the sign of each energy that more than one of them gives."], "rates_per_second": {"about": "At 25, 100, 250 and 400 °C, for crossing one copy of that saddle from the site that its barrier counts from, by transition-state theory with no tunnelling or recrossing. Every method takes r²SCAN+rVV10's prefactors, which treat the adatom alone, on a held slab, as a quantum harmonic oscillator. The prefactors haven't been checked against measurements, and an error of 0.1 eV in a barrier changes a rate 49-fold at 25 °C and 5.6-fold at 400 °C.", "hopping, in the easiest direction": {"prefactor": "1.6e12, 1.6e12, 1.6e12, 1.6e12 (from vibrations of 1.6, 1.6 and 2.0 THz at the site, and 1.5 and 2.1 THz across the saddle)", "note": "The barrier is under 3 kT from 25 °C in HSE06, and from 100 °C in r²SCAN+rVV10, and from 250 °C in rev-vdW-DF2. The motion is then no longer by separate hops, and the rate is only a scale.", "r²SCAN+rVV10": "7.5e10, 1.4e11, 2.8e11, 4.2e11", "rev-vdW-DF2": "1.1e10, 2.9e10, 9.3e10, 1.8e11", "PBEsol": "2.8e8, 1.6e9, 1.2e10, 3.5e10", "HSE06": "4.2e11, 5.5e11, 7.5e11, 8.9e11", "fastest_over_slowest": "1.5e3, 3.5e2, 65, 26"}}, "routes_in_r²SCAN+rVV10": {"barrier for hopping, in the easiest direction": "Routes of this height span the whole plane. On the corrected potential one of them has 2 moves, of 1.9 and 1.9 Å, and advances by (1.7, -2.9) Å."}, "sites_and_saddles_in_r²SCAN+rVV10": {"lowest site": {"place": "the site above W", "nearest_neighbours_A": "3 Se at 2.82, 1 W at 3.68", "height_over_the_clean_slab's_outermost_atom_A": 2.05, "most_displaced_atom_of_the_slab": "Se, by 0.03 Å", "adatom's_Bader_charge_e": 0.36, "adatom's_Hirshfeld_moment_muB": 4.96, "cell's_moment_muB": 6.0, "highest_filled_and_lowest_empty_level_at_the_sampled_k_points_from_the_vacuum_eV": {"r²SCAN+rVV10": [-4.29, -3.73], "HSE06+D3(BJ)": [-4.13, -3.47]}, "atoms_around_the_adatom_A": "Mo 0.00 0.00 0.00; Se 1.70 0.98 -2.03; Se 0.00 -1.96 -2.03; Se -1.70 0.98 -2.03; W 0.00 0.00 -3.68; Se 0.00 3.88 -2.04; Se 3.36 -1.94 -2.04; Se -3.36 -1.94 -2.04"}, "saddle of the hop": {"energy_over_the_lowest_site_eV": 0.079, "place": "0.9 Å from a hexagon's centre", "nearest_neighbours_A": "2 Se at 2.85", "height_over_the_clean_slab's_outermost_atom_A": 2.31, "most_displaced_atom_of_the_slab": "W, by 0.02 Å", "adatom's_Bader_charge_e": 0.3, "adatom's_Hirshfeld_moment_muB": 5.2, "cell's_moment_muB": 6.0, "highest_filled_and_lowest_empty_level_at_the_sampled_k_points_from_the_vacuum_eV": {"r²SCAN+rVV10": [-4.33, -3.65], "HSE06+D3(BJ)": [-4.2, -3.41]}, "adatom's_rough_share_of_the_motion_along_the_path": 0.98, "atoms_around_the_adatom_A": "Mo 0.00 0.00 0.00; Se -0.91 -1.41 -2.30; Se 0.77 1.50 -2.30; Se 2.43 -1.40 -2.30; Se -2.59 1.50 -2.29; W -0.92 0.53 -3.94"}, "other site 1": {"energy_over_the_lowest_site_eV": 0.041, "place": "a hexagon's centre", "nearest_neighbours_A": "1 Se at 2.92, 2 Se at 2.93", "height_over_the_clean_slab's_outermost_atom_A": 2.21, "most_displaced_atom_of_the_slab": "Se, by 0.02 Å", "adatom's_Bader_charge_e": 0.33, "adatom's_Hirshfeld_moment_muB": 5.12, "cell's_moment_muB": 6.0, "highest_filled_and_lowest_empty_level_at_the_sampled_k_points_from_the_vacuum_eV": {"r²SCAN+rVV10": [-4.34, -3.63]}, "atoms_around_the_adatom_A": "Mo 0.00 0.00 0.00; Se -1.67 -0.97 -2.19; Se 0.01 1.94 -2.19; Se 1.68 -0.97 -2.19; W -1.67 0.97 -3.85; W 0.01 -1.93 -3.85; W 1.68 0.97 -3.85"}}, "clean_surface": {"band_edges_on_a_Γ_centred_3x3_mesh_from_the_vacuum_eV": {"r²SCAN+rVV10": [-5.41, -3.9], "HSE06+D3(BJ)": [-5.54, -3.71]}, "the_same_at_the_k_points_of_the_adatom's_runs,_which_can_miss_the_edges": {"r²SCAN+rVV10": [-5.55, -3.66], "HSE06+D3(BJ)": [-5.73, -3.45]}}, "free_atom": {"moment_muB": {"r²SCAN+rVV10": 6.0, "rev-vdW-DF2": 6.0, "PBEsol": 6.0, "HSE06+D3(BJ)": 6.0}}, "run_times": ["r²SCAN+rVV10 scan of a sheet's lattice constant in the DFT code (3 atoms): 15 s on 8 vCPUs (AMD EPYC).", "r²SCAN+rVV10 relaxation of a clean slab (48 atoms): 191 s on 16 vCPUs (AMD EPYC).", "search for sites and paths on the learned potential PET-MAD-S v1.6.0 (49 atoms): 129 s on 8 vCPUs (Intel Xeon).", "r²SCAN+rVV10 single points that steer the search in the DFT code, 6 runs (49 atoms): 12 to 24 s each on one H100.", "search for sites and paths on the learned potential PET-OMat-S v1.0.0, corrected to the DFT points so far, 3 runs (49 atoms): 49 to 134 s each on 8 vCPUs (AMD EPYC).", "r²SCAN+rVV10 points that settle a minimum, and its search for lower states, in the DFT code, 2 runs (49 atoms): 33 to 35 s each on one H100.", "r²SCAN+rVV10 points that settle a saddle, and its search for lower states, in the DFT code (49 atoms): 41 s on one H100.", "r²SCAN+rVV10 single point of a clean slab, with the search for lower states, in the DFT code (48 atoms): 185 s on 16 vCPUs (AMD EPYC).", "r²SCAN+rVV10 states of a free atom in the DFT code (1 atoms): 25 s on 8 vCPUs (AMD EPYC).", "r²SCAN+rVV10 single point of a clean slab, for its band edges, in the DFT code (48 atoms): 9 s on one H200.", "r²SCAN+rVV10 single points for the adatom's vibrations in the DFT code, 2 runs (49 atoms): 22 to 45 s each on one H100.", "rev-vdW-DF2 scan of a sheet's lattice constant in the DFT code (3 atoms): 22 s on 8 vCPUs (AMD EPYC).", "rev-vdW-DF2 relaxation of a clean slab, 2 runs (48 atoms): 12 to 68 s each on 16 vCPUs (AMD EPYC).", "rev-vdW-DF2 single point of a clean slab, with the search for lower states, in the DFT code (48 atoms): 46 s on 16 vCPUs (AMD EPYC).", "rev-vdW-DF2 states of a free atom in the DFT code (1 atoms): 18 s on 8 vCPUs (AMD EPYC).", "rev-vdW-DF2 points that settle a minimum, and its search for lower states, in the DFT code, 2 runs (49 atoms): 31 to 62 s each on one H100.", "rev-vdW-DF2 points that settle a saddle, and its search for lower states, in the DFT code (49 atoms): 39 s on one H100.", "PBEsol scan of a sheet's lattice constant in the DFT code (3 atoms): 18 s on 8 vCPUs (AMD EPYC).", "PBEsol relaxation of a clean slab, 2 runs (48 atoms): 9 to 96 s each on 16 vCPUs (AMD EPYC).", "PBEsol single point of a clean slab, with the search for lower states, in the DFT code (48 atoms): 49 s on 16 vCPUs (AMD EPYC).", "PBEsol states of a free atom in the DFT code (1 atoms): 10 s on 8 vCPUs (AMD EPYC).", "PBEsol points that settle a minimum, and its search for lower states, in the DFT code, 2 runs (49 atoms): 25 to 39 s each on one H100.", "PBEsol points that settle a saddle, and its search for lower states, in the DFT code (49 atoms): 80 s on one H100.", "HSE06+D3(BJ) single point of a clean slab, with the search for lower states, in the DFT code (48 atoms): 47 s on one H200.", "HSE06+D3(BJ) states of a free atom in the DFT code (1 atoms): 21 s on 8 vCPUs (AMD EPYC).", "HSE06+D3(BJ) single point of a clean slab, for its band edges, in the DFT code (48 atoms): 10 s on one H200.", "HSE06+D3(BJ) single points, with the search for lower states, in the DFT code (49 atoms): 78 s on one H100."]}